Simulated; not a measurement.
{"formula": "NaLiTb2Se4", "space_group": "Imma", "property": "relaxed structure and formation energy", "method": {"name": "r²SCAN", "program": "our DFT code", "known_error": "On compounds of trivalent lanthanides with 4f in the core in our tests, it missed measured volumes by 1.5% and five formation enthalpies by 0.1 eV per atom on average. Its competing phases and elements may have used any of our builds. Put on one zero, their energies agreed within 0.13 meV per atom in nine of ten, but about one magnetic run in fifty ended in another state."}, "notes": ["A learned potential took the relaxation's first steps, and DFT finished it. No distortion of lower symmetry was looked for, except any that an order of spins or orbitals brings, so the crystal may be unstable against one.", "The hull is built from a list of measured and predicted phases of these elements, in the same method. Most of those were relaxed by a learned potential and then loosely by DFT, which in a few left the potential's cell as it was.", "A label such as Tb1 counts that element's sites, in the structure's order.", "Our list of phases has no other structure of this formula, so none was compared.", "Tb is calculated as trivalent, with its 4f electrons held in the core, so their moment and levels are left out. Its PAW file is pslibrary's, regenerated with an added f projector that was set by agreement with VASP.", "Holding 4f in the core leaves false steps in formation energy from one lanthanide to the next. The energy above the hull mostly cancels these steps. A frozen 4f shell overstates the lanthanides' contraction. In our r²SCAN tests against measured cells, insulators' volumes were typically 2% too large with Pr or Nd and 1 to 2% too small with Dy to Tm, against 0.5% too large with Y, La or Lu.", "The gap in r²SCAN is typically 20 to 30% too narrow, by our tests."], "values": {"formation_energy_eV_per_atom": -1.97, "energy_above_hull_meV_per_atom": 8, "band_gap_eV": 1.99, "gap_is_direct": true, "least_direct_gap_eV": 1.99, "density_g_per_cm3": 5.6, "volume_Å3_per_atom": 24.61, "magnetic_order_without_4f_moments": "none", "dimensions_of_bonding": 3, "is_polar": false, "nearest_neighbours_Å": {"Tb–Se": 2.86, "Li–Se": 2.93, "Na–Se": 2.95}, "neighbours": {"Na": "6 Se (2 at 2.95 and 4 at 2.96 Å) [NaSe₆ octahedron]", "Li": "6 Se at 2.93 Å [LiSe₆ octahedron]", "Tb1": "6 Se at 2.89 Å [TbSe₆ octahedron]", "Tb2": "6 Se at 2.86 Å [TbSe₆ octahedron]", "Se1": "3 Tb (2 at 2.86 and 1 at 2.89 Å), 1 Li at 2.93 Å and 2 Na at 2.96 Å", "Se2": "3 Tb (1 at 2.86 and 2 at 2.89 Å), 2 Li at 2.93 Å and 1 Na at 2.95 Å"}, "lowest_mixture_of_other_formulas": [{"formula": "LiTbSe2", "space_group": "R-3m", "share_of_atoms": 0.5, "formation_energy_eV_per_atom": -1.961, "structure_is_from": "the Materials Project"}, {"formula": "NaTbSe2", "space_group": "R-3m", "share_of_atoms": 0.5, "formation_energy_eV_per_atom": -1.996, "structure_is_from": "the Materials Project"}], "energy_above_that_mixture_meV_per_atom": 8}, "structure": {"cell": {"a": 8.192, "b": 8.258, "c": 11.638}, "sites": [["Na", "4c", 0.25, 0.25, 0.25], ["Li", "4a", 0, 0, 0], ["Tb", "4b", 0, 0, 0.5], ["Tb", "4d", 0.25, 0.25, 0.75], ["Se", "8h", 0, 0.0084, 0.7479], ["Se", "8i", 0.2469, 0.25, 0.5039]], "relaxed_in": "r²SCAN", "before_relaxation": {"source": "a calculated one from the Alexandria database", "space_group": "Imma", "cell": {"a": 8.23, "b": 8.303, "c": 11.699}, "sites": [["Na", "4c", 0.25, 0.25, 0.25], ["Li", "4a", 0, 0, 0], ["Tb", "4b", 0, 0, 0.5], ["Tb", "4d", 0.25, 0.25, 0.75], ["Se", "8h", 0, 0.0087, 0.7481], ["Se", "8i", 0.2475, 0.25, 0.504]]}}, "notes_on_the_results": {"notes": ["Through its 6 Se, Na shares edges with 2 Na, 4 Li and 6 Tb, and corners with 6 Tb. Through its 6 Se, Li shares edges with 4 Na, 2 Li and 6 Tb, and corners with 6 Tb. Through its 6 Se, Tb1 shares edges with 4 Na, 2 Li and 6 Tb, and corners with 6 Li. Through its 6 Se, Tb2 shares edges with 2 Na, 4 Li and 6 Tb, and corners with 6 Na.", "The formation energy is relative to bcc Na, bcc Li, hcp Tb (taken without spin, though weak 5d moments would lower that metal by about 20 meV per atom in r²SCAN with 4f frozen) and trigonal Se.", "No moments survive from a start with parallel spins.", "The band gap is direct, at Γ."]}, "run_times": {"relaxation_and_ground_state": ["The learned potential PET-OMat, first guess at the structure, which DFT may not use (16 atoms): 8 s on 4 vCPUs (Intel Xeon).", "Our DFT code, r²SCAN single point, 2 runs (16 atoms): 27 s (3×3×3 k-mesh, spin-polarised) and 44 s (5×5×5 k-mesh) on 4 vCPUs (Intel Xeon).", "Our DFT code, r²SCAN relaxation (16 atoms, 3×3×3 k-mesh, 5 steps): 37 s on 4 vCPUs (Intel Xeon).", "Our DFT code, r²SCAN single point with band energies (16 atoms, 3×3×3 k-mesh, bands at 55 k-points): 21 s on 16 vCPUs (Intel Xeon).", "Our DFT code, r²SCAN single point with band energies (16 atoms, 3×3×3 k-mesh, bands at 4 k-points): 26 s on 4 vCPUs (Intel Xeon).", "Together these used 15 vCPU-minutes."]}}